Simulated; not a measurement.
{"step": "Cu(cyclo[CCHCHCHCH])* → Cu* + cyclo[CCHCHCHCH]*", "face": "η₂-CuAl(001)", "about": "Part of a network of reactions for the thermal atomic layer deposition of CuAl on itself. The slab was cut from the crystal at rev-vdW-DF2's lattice (a = 12.064, b = 4.085, c = 6.914 Å), and is 11.3 Å thick, with its lowest 70% of atoms held and Al and Cu outermost. That cell is monoclinic, with β = 124.9°. In rev-vdW-DF2 it had the lowest surface energy of 43 endings of 6 low-index faces that aren't polar, each in its smallest cell, at chemical potentials midway between those of the film's equilibria with its two neighbouring solids. In rev-vdW-DF2's tests of this slab with Cl, CO and an adatom, a finer k-mesh than the energies' moved an energy of adsorption by up to 0.02 eV (1.6%), a wider cell (where the site was the same) by 0.01 eV (1.1%), and more held layers by 0.05 eV (3.6%), where the percentages are of those energies' mean size. The film is taken to be this form of the crystal, though it may grow in another, or be amorphous.", "method": "Plane-wave PAW DFT in our DFT code. rev-vdW-DF2 made the structures and vibrations, from starts that learned potentials proposed, and r²SCAN+rVV10, optB88-vdW and RPBE are single points on those structures. optB88-vdW is close kin to rev-vdW-DF2, so their agreement shows little, and RPBE has no dispersion, so it binds large fragments too weakly. A star marks what is adsorbed. Each fragment is alone in its cell on a clean face, where a film that grows is crowded and rough. Energies are electronic, with no zero-point energy unless they say so. The slab is Al60Cu55, with its lowest 80 atoms held, in a cell of 1.23 nm² by 30 Å, with a dipole correction. Its k-mesh is 2×2 shifted for structures and 3×3 shifted for energies, which are extrapolated from a Gaussian smearing of 0.2 eV. Each energy had a search for lower electronic states. rev-vdW-DF2's also tested for a magnet, and the other methods have spin only where it found one. Wavenumbers are with the slab held still, so by the reduced mass the stretch of a bond to one of its atoms is too low, by up to about half where that atom is much the lighter. Reactants and products are each at their lowest found, and apart, from runs that aren't among those timed here. Atoms count as bonded within 1.22 times the sum of their covalent radii plus 0.1 Å, and hollows of different stacking aren't told apart.", "search": "The learned potential PET-MAD began 32 scans, and refined the lowest, which it also tried at 24 other places. Another learned potential climbed from 32 copies of the lowest tops. DFT tried 4 of the lowest paths, and a lower one may exist. Moves between sites and conformers are taken to be faster than the step. One calculator jumped between all these structures, which is the likely cause of any warning on its trajectory's energy.", "known_errors": ["Against 15 barriers of small molecules on Ru, Rh, Ir and NiAl, derived from measurements (three are those of functionals that match molecular beams, one of them RPBE), the mean absolute error was 0.41 eV (46% of the mean size) in rev-vdW-DF2, 0.50 (55%) in r²SCAN+rVV10, 0.35 (39%) in optB88-vdW and 0.16 (18%) in RPBE. On average rev-vdW-DF2 put the 7 from the gas 0.56 eV (77%) too low, the 5 splittings on the surface 0.29 eV (31%) too low and the 3 recombinations 0.28 eV (22%) too high. In rev-vdW-DF2, 29 differences between them of over 0.2 eV (0.87 on average) were 58% off, and 86% had the right sign. So rev-vdW-DF2 missed our pass mark (0.2 eV and 25%, with differences under 50% off and 85% right in sign). RPBE met it. Trends between faces are barely tested. No measured case had a halogen, a precursor or a large ligand, or was on Mo or a silicide.", "In all 26 whole reactions that were checked against tabulated enthalpies (of metal halides, carbonyls and RuO₄), all four methods put the way from the gaseous precursor to the film too far uphill, by a mean 1.6 to 1.9 eV a molecule (47% to 57% of the mean size). Their spread doesn't show this error, and how it's shared among the steps is unknown.", "A random 162 steps were searched again on PET-MAD alone, about three times as hard and from another seed. In rev-vdW-DF2 its top was over 0.1 eV lower (about 14% of a typical barrier) in 24, and that much higher in 11. Only 10 of the lower ones were converged saddles that lead to the products, and those were at most 0.5 eV lower.", "As a test of the program alone, VASP made r²SCAN+rVV10 single points on the same structures for 1099 steps of smaller fragments without spin. Its barriers differed from our DFT code's by a mean 0.004 eV (0.6% of their mean size), and by at most 0.03."], "outcome": "The top is a saddle that was converged on DFT's forces, with a negative curvature along its mode. DFT relaxations from its two sides gave the structures before and after it. Those could stop at 0.05 eV/Å, so either may be a shelf and no true minimum.", "top_above_the_reactants_eV": {"rev-vdW-DF2": 0.5, "r²SCAN+rVV10": 0.87, "optB88-vdW": 0.37, "RPBE": 0.58, "range": "0.50 eV, 86% of their mean size (0.50 eV without RPBE)"}, "reaction_energy_eV": {"rev-vdW-DF2": 0.02, "r²SCAN+rVV10": 0.43, "optB88-vdW": -0.12, "RPBE": 0.05, "range": "0.55 eV, 355% of their mean size (0.55 eV without RPBE)", "signs": "differ"}, "rates": {"about": "By transition-state theory, at kT/h over the highest in free energy of the top and the two sides, with no tunnelling, diffusion or count of equivalent paths. Where two fragments meet, a constant is per site, and is to be multiplied by both coverages. The adsorbate's atoms vibrate harmonically on a rigid slab, with imaginary modes and those under 50 cm⁻¹ raised to that, which understates the entropy of what is loosely bound.", "°C": [200, 300, 400], "forward": {"rev-vdW-DF2_zero_point_change_to_the_top_eV": -0.05, "rev-vdW-DF2_prefactor_over_the_top_at_300_°C_per_s": "2.5e+12", "log10_rate_constant_per_s": {"rev-vdW-DF2": [7.6, 8.5, 9.1], "r²SCAN+rVV10": [3.7, 5.2, 6.3], "optB88-vdW": [8.9, 9.6, 10.0], "RPBE": [6.7, 7.7, 8.4], "range": [5.2, 4.4, 3.7], "range_without_RPBE": [5.2, 4.4, 3.7]}}, "backward": {"rev-vdW-DF2_zero_point_change_to_the_top_eV": -0.02, "rev-vdW-DF2_prefactor_over_the_top_at_300_°C_per_s": "3.5e+12", "log10_rate_constant_per_s": {"rev-vdW-DF2": [7.6, 8.4, 9.1], "r²SCAN+rVV10": [8.1, 8.9, 9.4], "optB88-vdW": [7.4, 8.3, 9.0], "RPBE": [7.0, 8.0, 8.7], "range": [1.1, 0.9, 0.7], "range_without_RPBE": [0.7, 0.6, 0.4]}}}, "in_rev-vdW-DF2": {"apart": {"Cu(cyclo[CCHCHCHCH])*": "Cu to 2 Al and 2 Cu; C to 1 Al", "Cu*": "Cu to 3 Al and 2 Cu", "cyclo[CCHCHCHCH]*": "C to 1 Al (×3)"}, "along_the_path": {"before": {"eV_against_the_top_on_the_structures_mesh": -0.03, "parting_Cu1–C7_Å": 2.28, "bonded": "Cu to 2 Al and 1 Cu; C to 1 Al (×3)"}, "top": {"eV_against_the_top_on_the_structures_mesh": 0.0, "parting_Cu1–C7_Å": 2.69, "bonded": "Cu to 2 Al and 1 Cu; C to 1 Al (×3)"}, "after": {"eV_against_the_top_on_the_structures_mesh": -0.39, "parting_Cu1–C7_Å": 4.06, "bonded": "Cu to 3 Al and 2 Cu; C to 1 Al (×3)"}}, "at_the_top": {"bonds_to_the_slab_Å": {"Cu1–Cu(s)": [2.31], "Cu1–Al(s)": [2.53, 2.53], "C2–Al(s)": [2.01], "C3–Al(s)": [2.26], "C9–Al(s)": [2.27]}, "own_bonds_Å": {"C2–C3": 1.44, "C3–C5": 1.46, "C5–C7": 1.39, "C2–C9": 1.44, "C7–C9": 1.46}, "bader_charge_e": -1.74, "bader_charges_e": {"Cu1": -0.29, "C2": -0.62, "C3": -0.41, "C5": -0.08, "C7": -0.08, "C9": -0.4}, "work_function_eV": {"clean": 4.09, "with_it": 3.93}, "d_band_centre_of_the_bonded_atoms_when_clean_eV": -3.45, "largest_move_of_a_slab_atom_Å": 0.4, "wavenumbers_cm-1": "30i 86 89 143 177 185 213 228 274 573 623 657 722 729 814 844 852 967 987 1045 1084 1125 1264 1301 1326 1430 3018 3020 3093 3112", "structure_Å": "Cu1 0.00 0.00 1.61; C2 -2.09 -3.53 1.67; C3 -2.70 -2.31 2.10; H4 -3.79 -2.21 2.24; C5 -1.74 -1.58 2.92; H6 -1.96 -0.68 3.49; C7 -0.55 -2.28 2.92; H8 0.35 -2.04 3.50; C9 -0.72 -3.48 2.11; H10 -0.11 -4.38 2.24; Cu(s) -0.53 -0.90 -0.45; Al(s) -1.55 1.37 0.15; Al(s) 1.95 -0.69 0.16; Al(s) -2.82 -4.77 0.26; Al(s) -2.94 -1.24 0.12; Al(s) 0.33 -3.17 0.12"}}, "run_times": ["a search for a fragment's poses with the learned potential PET-MAD (125 atoms): 1,357 s on 16 vCPUs (Intel Xeon).", "a search for a step's saddles with the learned potential PET-MAD (125 atoms): 4,436 s on 16 vCPUs (Intel Xeon).", "rev-vdW-DF2 search for a saddle and its ends in our DFT code, with the learned potential PET-MAD choosing the steps, 2 runs (125 atoms): 1,011 to 1,084 s each on 16 vCPUs (AMD EPYC, Intel Xeon).", "rev-vdW-DF2 relaxation of a slab in our DFT code (115 atoms): 109 s on 16 vCPUs (Intel Xeon).", "rev-vdW-DF2 single point on a slab in our DFT code, with a search for lower electronic states, 3 runs (115 to 125 atoms): 36 to 521 s each on 16 vCPUs (AMD EPYC).", "r²SCAN+rVV10 single point on a slab in our DFT code, with a search for lower electronic states, 2 runs (115 to 125 atoms): 228 to 1,065 s each on 16 vCPUs (AMD EPYC, Intel Xeon).", "optB88-vdW single point on a slab in our DFT code, with a search for lower electronic states, 2 runs (115 to 125 atoms): 68 to 135 s each on 16 vCPUs (AMD EPYC, Intel Xeon).", "RPBE single point on a slab in our DFT code, with a search for lower electronic states, 2 runs (115 to 125 atoms): 85 to 118 s each on 16 vCPUs (AMD EPYC, Intel Xeon).", "searches for saddles and their ends with a learned potential, and not DFT (125 atoms): 17 s on one shared H100.", "rev-vdW-DF2 force constants of an adsorbate by finite differences in our DFT code, 2 runs (125 atoms): 759 to 1,435 s each on 16 vCPUs (AMD EPYC, Intel Xeon)."]}